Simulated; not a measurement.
{"formula": "Cs2Rb2OCl2", "space_group": "I4/mmm", "property": "band gap", "method": {"name": "HSE06, without phonons or spin–orbit coupling, but for the values that name the coupling", "program": "dft", "known_error": "In our tests on 150 semiconductors to which it gave 1 to 4 eV, HSE06 missed the measured gap by 0.3 eV on average, and was up to about 1 eV too narrow in ionic ones."}, "values": {"band_gap_eV": 2.08, "gap_type": "direct", "valence_top_at": "Γ", "conduction_bottom_at": "Γ", "least_direct_gap_eV": 2.08, "band_gap_with_spin_orbit_eV": 2.08}, "structure": {"cell": {"a": 5.366, "c": 17.132}, "sites": [["Cs", "4e", 0, 0, 0.1591], ["Rb", "4c", 0, 0.5, 0], ["O", "2a", 0, 0, 0], ["Cl", "4e", 0, 0, 0.3693]], "relaxed_in": "r²SCAN+rVV10", "starting_structure": "a calculated one, made by putting other elements into a structure from the Materials Project or the Crystallography Open Database and relaxing it with the learned potential PET-OMat"}, "ground_state": {"method": "r²SCAN+rVV10", "program": "dft", "energy_above_hull_meV_per_atom": 28, "band_gap_eV": 1.16, "magnetic_order": "none"}, "notes_on_the_results": {"notes": ["Spin–orbit coupling doesn't change the gap in r²SCAN on this structure, and so is taken not to change HSE06's.", "The remaining notes are on the crystal's structure and ground state.", "Another structure of this formula, one from our own calculations in space group Pbam, lies 19 meV per atom below the crystal."]}, "run_times": {"this_property": ["HSE06 single point with band energies (7 atoms, 75 k-points, bands at 2 k-points): 20 s on 16 vCPUs (Intel Xeon).", "r²SCAN single point, 2 runs (7 atoms): 8 s (36 k-points) and 12 s (147 k-points) on 4 vCPUs (Intel Xeon).", "r²SCAN single point with band energies, 6 runs (7 atoms, 36 k-points): from 6 s (bands at 6 k-points) to 17 s (bands at 49 k-points) on 4 vCPUs (Intel Xeon), summing to 58 s.", "r²SCAN+SOC single point with band energies (7 atoms, 36 k-points, with a search for the band edges over many further k-points): 9 s on 16 vCPUs (Intel Xeon).", "Together these used 13 vCPU-minutes.", "Of these, the runs added for a study of the band edges with spin–orbit coupling (methods run: r²SCAN, r²SCAN+SOC) used 7.6 vCPU-minutes.", "A calculation may also rest on runs that weren't added for it."]}}